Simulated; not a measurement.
{"formula": "Ba4Nb14O23", "space_group": "Cmmm", "property": "surface energy and work function", "of": {"face": "(1 1 0)", "terminations": ["O, with O at 0.70 Å, Ba at 1.00 Å and NbO at 1.72 Å beneath it as cut", "O, with NbO at 1.13 Å and NbO at 1.79 Å beneath it as cut"]}, "method": {"name": "r²SCAN on a slab", "program": "dft", "known_error": "In our r²SCAN tests, work functions were 0.2 eV too low on average and up to 0.7 (37 faces of 16 crystals), and five elements' mean surface energies within 21% of measurement; compounds' are untested."}, "notes": ["The surface stress is rough: in our test on one face of a metal, it went from 0.8 to 1.9 N/m with the mesh and the thickness.", "The cut isn't flat, but goes round some atoms.", "The cut breaks 23.8 Ba–O (2.84 to 2.99 Å) and 7.9 Nb–O (2.17 to 2.23 Å) bonds per nm², for the two new faces together.", "The slab's two sides differ, so its energy and stress are their means, and any pair of numbers is in the order of the terminations.", "The slab is bare and stoichiometric. A learned potential (PET-OMat) chose its cut and starting positions, from which r²SCAN relaxed it, with its middle held. A reconstruction may have been missed, and no other thickness was tried."], "structure": {"cell": {"a": 12.471, "b": 20.834, "c": 4.154}, "sites": [["Ba", "8p", 0.1692, 0.3981, 0], ["Nb", "2a", 0, 0, 0], ["Nb", "2c", 0.5, 0, 0.5], ["Nb", "4h", 0.1632, 0, 0.5], ["Nb", "4i", 0, 0.2034, 0], ["Nb", "4j", 0, 0.099, 0.5], ["Nb", "4j", 0, 0.2975, 0.5], ["Nb", "8q", 0.1598, 0.201, 0.5], ["O", "2b", 0.5, 0, 0], ["O", "4g", 0.1706, 0, 0], ["O", "4h", 0.339, 0, 0.5], ["O", "4i", 0, 0.1002, 0], ["O", "4i", 0, 0.3039, 0], ["O", "4j", 0, 0.4045, 0.5], ["O", "8p", 0.1668, 0.1962, 0], ["O", "8q", 0.1665, 0.3014, 0.5], ["O", "8q", 0.1699, 0.0996, 0.5]], "relaxed_in": "r²SCAN", "starting_structure": "a measured one from the Crystallography Open Database", "slab": {"atoms": 41, "thickness_A": 10.7, "surface_cell": {"a": 4.15, "b": 12.14, "gamma": 90.0}}}, "values": {"mean_surface_energy_J_per_m2": 1.18, "work_function_eV": [3.35, 3.67], "mean_tensile_surface_stress_averaged_over_directions_N_per_m": 0.8, "outer_atoms_move_out_from_slab_middle_A": [{"O": -0.3}, {"O": -0.03}]}, "ground_state": {"method": "r²SCAN", "program": "dft", "energy_above_hull_meV_per_atom": 0, "magnetic_order": "none"}, "run_times": {"this_property": ["The learned potential PET-OMat, first guess at the structure, which DFT may not use (41 atoms): 11 s on 4 vCPUs (AMD EPYC).", "The learned potential PET-OMat, screening and relaxations of candidate slabs, 4 runs: from 70 s (at most 112 atoms, 1 face) to 3.6 min (at most 200 atoms, 9 faces) on 16 vCPUs, summing to 10 min.", "r²SCAN relaxation in a fixed cell, 3 runs (cell with vacuum, 8 steps): from 4.6 min (41 atoms, 27 k-points) to 32 min (82 atoms, 18 k-points) on 16 vCPUs, summing to 43 min.", "r²SCAN single point, 6 runs: from 1.9 min (41 atoms, 462 k-points) to 3.6 min (41 atoms, 70 k-points, cell with vacuum) on 16 vCPUs, summing to 17 min.", "Together these used 19 vCPU-hours.", "These runs were for 3 cuts of its faces together."]}}